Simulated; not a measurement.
{"formula": "BaSr2O3", "space_group": "P-3m1", "property": "point defect", "of": {"defect": "La on Sr's site"}, "method": {"name": "DD-RSH-CAM supercell at one k-point, with the atoms held where r²SCAN left them after a search in PBEsol, and corrected for its size", "program": "VASP 6.6.1, with our DFT code for the band gap and the permittivities, and pydefect 0.10.1 for the correction", "known_error": "Seventeen donors' levels were 0.19 eV from measured ones on average, but the six deeper than 0.1 eV were 0.4 off and the worst 1.7."}, "notes": ["Charges from +1 to −1 were calculated, in a supercell of 54 atoms whose images lie 11.2 Å apart. There, at one mean-value k-point, away from Γ, VASP relaxed ten defect structures with PBEsol, and then, with r²SCAN, the best at each charge that the defect held. A relaxation stops, often at its first step in the second functional, once it is predicted to gain under 4 meV more in the first or 8 meV in the second, and that gain is counted. One that runs out of steps may have up to 50 meV left. The size correction (after Kumagai and Oba) uses a static permittivity of 23 to 25 by axis.", "Only the nearest neighbours are listed, so longer bonds may be left out.", "The remaining notes are on the crystal's structure and ground state.", "The gap in r²SCAN is typically 20 to 30% too narrow, by our tests."], "caution": "Some of these results are doubtful; see the notes after them.", "values": {"host_band_gap_eV": 5.58, "stable_charges": [1, 0], "further_charges_may_be_stable": true, "transition_levels": [{"charges": "+1/0", "above_valence_band_eV": 5.57, "below_conduction_band_eV": 0.01, "kind": "shallow donor"}]}, "structure": {"cell": {"a": 3.731, "c": 9.195}, "sites": [["Ba", "1a", 0, 0, 0], ["Sr", "2d", "1/3", "2/3", 0.3404], ["O", "1b", 0, 0, 0.5], ["O", "2d", "1/3", "2/3", 0.8189]], "relaxed_in": "r²SCAN", "starting_structure": "a calculated one from the Open Quantum Materials Database"}, "ground_state": {"method": "r²SCAN", "program": "our DFT code", "energy_above_hull_meV_per_atom": 20, "magnetic_order": "none"}, "notes_on_the_results": {"notes": ["VASP then ran DD-RSH-CAM on two of the defect's structures and on the perfect cell, with the atoms held. Those are the states that were stable in r²SCAN or might become so, with any other spin that lay lowest in PBEsol but that neither of the two could hold, and the hybrid hasn't tested any other charge. The valence-band top is the perfect cell's highest level, moved by r²SCAN's step from its k-point to the true top, and the gap of 5.6 eV is DD-RSH-CAM's by our DFT code. DD-RSH-CAM's share of exact exchange falls from 100% at short range to 27% at long range, which is the inverse of the crystal's electronic permittivity, and is half way between at 0.3 Å.", "As the Fermi level rises through the gap, the defect's charge goes from +1 to 0. (+1/0) is shallow: no deeper state of its electron was found, and a hydrogen-like model with a calculated band mass of 0.53 free-electron masses binds it by roughly 0.012 eV. No negative state was found to be stable in the gap.", "Counting from the valence-band top, the study from r²SCAN's energies, in HSE06's gap of 4.2 eV, has (+1/0) shallow, about 0.012 eV from the conduction-band bottom by a hydrogen-like model.", "At a charge of +1, it has 6 O at 2.47 to 2.50 Å, where Sr had 6 O at 2.61 Å.", "In DD-RSH-CAM some of the charge is in a band at a charge of 0, so that state is left out.", "Where La has a partly filled d or f shell, its levels are less sure, since its structures and spins come from semilocal functionals, and a hybrid too can misplace such a shell. At a charge of −1 the extra electrons spread widely from each of the search's usual starting structures that settled in PBEsol, whose conduction band lies too low. So four distorted starting structures were relaxed again at a k-point where that band lies 0.46 eV higher. None gave a settled structure with those electrons localised in the gap. A DX centre isn't ruled out.", "These further numbers aren't settled. A state at a charge of 0 isn't counted, since some of the charge is in a band. If it is counted, then by DD-RSH-CAM's own states, at +1 and 0, (+1/0) lies 0.51 eV below the conduction-band bottom. The energy of so spread an electron depends on the cell. At its one k-point, the perfect crystal's lowest empty level lies 0.20 eV above the conduction-band bottom, and the electron gains up to 0.48 eV by exchange with itself.", "A shallow level's depth isn't the hybrid's own, since the model takes its mass and permittivity from the study in r²SCAN. In our tests on nine oxides of Zn, Cd or main-group metals, DD-RSH-CAM's gap was always wider than the measured one, by 0.7 eV on average. So this gap may be too wide, and levels may lie nearer one edge or both than is given."]}, "run_times": {"this_property": ["Our DFT code, r²SCAN DFPT permittivity and Born charges with their ground state (6 atoms, 72 k-points, further k-points of its own for the field's response): 12 s on 4 vCPUs (Intel Xeon 6975P-C).", "Our DFT code, RPA@r²SCAN dielectric matrix at one q-point with its ground state (6 atoms, 9 k-points, 995 empty bands, 150 eV screening cutoff): 9 s on 16 vCPUs (Intel Xeon).", "Our DFT code, DD-RSH-CAM single point (6 atoms, 50 k-points): 9 s on 16 vCPUs (Intel Xeon).", "Our DFT code, DD-RSH-CAM's screened stand-in single point with band energies (6 atoms, 50 k-points, bands at 1 k-point): 16 s on 16 vCPUs (AMD EPYC).", "Our DFT code, r²SCAN single point (6 atoms, 72 k-points): 3 s on 4 vCPUs (Intel Xeon 6975P-C).", "Our DFT code, HSE06 single point with band energies (6 atoms, 50 k-points, bands at 1 k-point): 14 s on 16 vCPUs (AMD EPYC).", "Our DFT code, r²SCAN single point with band energies (6 atoms, 243 k-points, bands at 4 k-points): 5 s on 4 vCPUs (Intel Xeon 6975P-C).", "Our DFT code, r²SCAN DFPT Γ-point phonons, permittivity and Born charges with their ground state (6 atoms, 72 k-points, further k-points of its own for the field's response): 23 s on 4 vCPUs (Intel Xeon Platinum 8488C).", "pydefect, finite-size charge corrections, 10 runs: 2 s each on 4 vCPUs, summing to 20 s.", "Its runs, timed or not, include those on the perfect crystal, and the semilocal search for the defect's structures."]}}